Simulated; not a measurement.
{"formula": "CuC8H16S4Br", "space_group": "I4", "property": "lattice thermal conductivity", "of": {"temperature_K": 300}, "method": {"name": "harmonic phonons by finite displacements in r²SCAN+rVV10", "program": "Our DFT code for the forces and phonopy 4.13 for the interpolation, with our own scripts for the force constants and sums", "known_error": "In our tests of r²SCAN, 11 of 136 crystals with a measured structure had an imaginary mode, and in 7 crystals whose lowest mode was at 20i to 73i cm⁻¹, VASP's lay within 9 cm⁻¹ of it."}, "notes": ["The low modes, which move whole molecules or free atoms against one another, weren't tested against measurement.", "Wavevectors q are in the reciprocal axes of the conventional cell.", "The remaining notes are on the crystal's structure and ground state.", "r²SCAN binds monovalent Cu in halides too weakly against divalent Cu and the metal, by 0.3 to 0.5 eV for each Cu atom in our tests against measurement. So it makes the real CuCl, CuBr and CuI unstable, and halides with less Cu too stable.", "r²SCAN+rVV10 puts Cu's and Ag's filled d levels too high, so such a compound's gap is typically 0.6 to 1.1 eV too narrow, and can close."], "values": {"conductivity_W_per_m_K": null}, "structure": {"cell": {"a": 8.629, "c": 8.153}, "sites": [["Cu", "2a", 0, 0, 0.0127], ["C", "8c", 0.118, 0.3185, 0.2223], ["C", "8c", 0.1832, 0.7865, 0.285], ["H", "8c", 0.0864, 0.3935, 0.3248], ["H", "8c", 0.1165, 0.8493, 0.3779], ["H", "8c", 0.1112, 0.6855, 0.6369], ["H", "8c", 0.1793, 0.2708, 0.8377], ["S", "8c", 0.057, 0.7363, 0.1151], ["Br", "2a", 0, 0, 0.7102]], "relaxed_in": "r²SCAN+rVV10", "starting_structure": "a measured one from the Crystallography Open Database"}, "ground_state": {"method": "r²SCAN+rVV10", "program": "our DFT code", "energy_above_hull_meV_per_atom": 66, "magnetic_order": "none"}, "notes_on_the_results": {"notes": ["No conductivity was calculated, since the Boltzmann equation needs every phonon to be real.", "There are imaginary modes at 4 of the 4 wavevectors that were calculated. The lowest calculated mode is 62i cm⁻¹ at q = (1/2, 1/2, 0). It has 89% of its kinetic energy on S, and moves the atoms mostly perpendicular to c. S moves furthest. So the crystal would distort at 0 K, unless zero-point motion prevents it. Heat can make such a structure stable, which harmonic phonons can't show."]}, "run_times": {"this_property": ["Our DFT code, r²SCAN+rVV10 single point (30 atoms, 4×4×4 k-mesh): 31 s on 4 vCPUs (Intel Xeon).", "Our DFT code, r²SCAN+rVV10 single point, 205 runs: from 9 s (30 atoms, 4×4×4 k-mesh) to 46 s (60 atoms, 32 k-points) on 16 vCPUs, summing to 77 min.", "Our DFT code, r²SCAN DFPT permittivity and Born charges with their ground state (30 atoms, 4×4×4 k-mesh, further k-points of its own for the field's response): 15 s on 16 vCPUs (Intel Xeon).", "phonopy, phonon spectrum and thermal properties from given force constants (30 atoms): 9 s on 4 vCPUs (AMD EPYC).", "phonopy, phonon density of states from given force constants (30 atoms): 4 s on 4 vCPUs (AMD EPYC).", "Together these used 21 vCPU-hours."]}}